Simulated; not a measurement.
{"formula": "(NH4)2Ni(SO4)2·6H2O", "space_group": "P2_1/c", "property": "electric field gradients and quadrupole couplings", "method": {"name": "r²SCAN+U+rVV10 (U = 2.4 eV on Ni)", "program": "our DFT code", "known_error": "In our tests on 74 crystals, none a known magnet or with a U, 83 quadrupole couplings lay typically 10% from the measured ones, but small ones can be far off, and in four salts with nearly degenerate d orbitals Fe's Mössbauer splittings were mostly 1.6 to 3 times too large."}, "notes": ["The gradients are for atoms at rest. Vzz is the tensor's principal value of largest size. A coupling is the size of eQVzz/h, for the isotope's tabulated quadrupole moment Q (Stone, IAEA, INDC(NDS)-0833, 2021). A site's number counts its element's sites in the structure's order.", "The gradient at Ni is less sure than the known error says. In our repeats of gradients over 0.3 × 10²¹ V/m² that passed our other checks, our DFT code's and VASP's sizes differed by over a quarter at 17 of 48 sites of Ni and 12 of 44 of Ir, against 4% of all others.", "The gradients are those of the magnetic state, whose order, uneven filling of the orbitals or slight distortion can give a site a gradient or an asymmetry that the structure's symmetry forbids. Where it makes a site's atoms differ, the largest is given. An NQR line leaves out the hyperfine field of that order, which would split it.", "Our tests had no ²H, and no ¹⁴N in a molecule. Where water or a CH₃, NH₃ or NH₄ group turns, a measured coupling is an average, and can be far smaller.", "The remaining notes are on the crystal's structure and ground state.", "In our tests on oxides of divalent Mn or Ni, the gap in r²SCAN with a U was mostly too narrow, by up to 1.8 eV.", "r²SCAN+U+rVV10 can choose the wrong magnetic order, or give one to a crystal that really has none."], "caution": "The crystal's structure or ground state is in some doubt; see the notes after the results.", "values": {"sites": {"N": {"Vzz_1e21_V_per_m2": 0.51, "asymmetry": 0.62, "Vzz_axis": "at 26° to the line to its nearest atom, an H", "isotope": "14N", "quadrupole_coupling_size_MHz": 0.253, "highest_NQR_line_MHz": 0.228}, "H1": {"Vzz_1e21_V_per_m2": 3.41, "asymmetry": 0.1, "isotope": "2H", "quadrupole_coupling_size_MHz": 0.236, "highest_NQR_line_MHz": 0.183}, "H2": {"Vzz_1e21_V_per_m2": 3.12, "asymmetry": 0.12, "isotope": "2H", "quadrupole_coupling_size_MHz": 0.216, "highest_NQR_line_MHz": 0.168}, "H3": {"Vzz_1e21_V_per_m2": 3.55, "asymmetry": 0.11, "isotope": "2H", "quadrupole_coupling_size_MHz": 0.245, "highest_NQR_line_MHz": 0.191}, "H4": {"Vzz_1e21_V_per_m2": 2.94, "asymmetry": 0.02, "isotope": "2H", "quadrupole_coupling_size_MHz": 0.203, "highest_NQR_line_MHz": 0.153}, "H5": {"Vzz_1e21_V_per_m2": 3.38, "asymmetry": 0.11, "isotope": "2H", "quadrupole_coupling_size_MHz": 0.233, "highest_NQR_line_MHz": 0.182}, "H6": {"Vzz_1e21_V_per_m2": 3.35, "asymmetry": 0.12, "isotope": "2H", "quadrupole_coupling_size_MHz": 0.231, "highest_NQR_line_MHz": 0.181}, "H7": {"Vzz_1e21_V_per_m2": 3.49, "asymmetry": 0.12, "isotope": "2H", "quadrupole_coupling_size_MHz": 0.241, "highest_NQR_line_MHz": 0.188}, "H8": {"Vzz_1e21_V_per_m2": 2.67, "asymmetry": 0.02, "isotope": "2H", "quadrupole_coupling_size_MHz": 0.184, "highest_NQR_line_MHz": 0.139}, "H9": {"Vzz_1e21_V_per_m2": 3.04, "asymmetry": 0.01, "isotope": "2H", "quadrupole_coupling_size_MHz": 0.21, "highest_NQR_line_MHz": 0.158}, "H10": {"Vzz_1e21_V_per_m2": 2.7, "asymmetry": 0.01, "isotope": "2H", "quadrupole_coupling_size_MHz": 0.187, "highest_NQR_line_MHz": 0.141}, "Ni": {"Vzz_1e21_V_per_m2": -1.17, "asymmetry": 0.39, "isotope": "61Ni", "quadrupole_coupling_size_MHz": 4.57, "highest_NQR_line_MHz": 2.34}, "S": {"Vzz_1e21_V_per_m2": -1.23, "asymmetry": 0.26, "isotope": "33S", "quadrupole_coupling_size_MHz": 2.07, "highest_NQR_line_MHz": 1.05}, "O1": {"Vzz_1e21_V_per_m2": -12.2, "asymmetry": 0.78, "isotope": "17O", "quadrupole_coupling_size_MHz": 7.55, "highest_NQR_line_MHz": 2.07}, "O2": {"Vzz_1e21_V_per_m2": 13.5, "asymmetry": 0.07, "isotope": "17O", "quadrupole_coupling_size_MHz": 8.34, "highest_NQR_line_MHz": 2.5}, "O3": {"Vzz_1e21_V_per_m2": -12.8, "asymmetry": 0.79, "isotope": "17O", "quadrupole_coupling_size_MHz": 7.95, "highest_NQR_line_MHz": 2.18}, "O4": {"Vzz_1e21_V_per_m2": 13.2, "asymmetry": 0.1, "isotope": "17O", "quadrupole_coupling_size_MHz": 8.16, "highest_NQR_line_MHz": 2.44}, "O5": {"Vzz_1e21_V_per_m2": -12.9, "asymmetry": 0.7, "isotope": "17O", "quadrupole_coupling_size_MHz": 8.01, "highest_NQR_line_MHz": 2.23}, "O6": {"Vzz_1e21_V_per_m2": 13.4, "asymmetry": 0.04, "isotope": "17O", "quadrupole_coupling_size_MHz": 8.28, "highest_NQR_line_MHz": 2.48}, "O7": {"Vzz_1e21_V_per_m2": 13.3, "asymmetry": 0.04, "isotope": "17O", "quadrupole_coupling_size_MHz": 8.24, "highest_NQR_line_MHz": 2.47}}}, "structure": {"cell": {"a": 6.224, "b": 12.199, "c": 8.986, "beta": 107.29}, "sites": [["N", "4e", 0.356, 0.1602, 0.6447], ["H", "4e", 0, 0.1877, 0.8616], ["H", "4e", 0.0558, 0.5958, 0.7667], ["H", "4e", 0.0908, 0.1185, 0.2578], ["H", "4e", 0.1924, 0.1703, 0.5767], ["H", "4e", 0.3167, 0.0868, 0.2216], ["H", "4e", 0.3213, 0.6456, 0.5252], ["H", "4e", 0.3416, 0.5546, 0.4097], ["H", "4e", 0.3803, 0.079, 0.6783], ["H", "4e", 0.392, 0.2095, 0.7413], ["H", "4e", 0.4576, 0.1811, 0.5768], ["Ni", "2a", 0, 0, 0], ["S", "4e", 0.2644, 0.629, 0.0848], ["O", "4e", 0.0402, 0.1131, 0.8396], ["O", "4e", 0.0549, 0.6743, 0.1082], ["O", "4e", 0.1597, 0.109, 0.174], ["O", "4e", 0.2137, 0.559, 0.946], ["O", "4e", 0.3037, 0.5664, 0.5067], ["O", "4e", 0.3884, 0.5641, 0.2242], ["O", "4e", 0.4117, 0.722, 0.0684]], "relaxed_in": "r²SCAN+U+rVV10 (U = 2.4 eV on Ni)", "starting_structure": "a measured one from the Crystallography Open Database"}, "ground_state": {"method": "r²SCAN+U+rVV10", "program": "our DFT code", "energy_above_hull_meV_per_atom": 0, "magnetic_order": "ferromagnetic", "kind_of_order_is_decided_in_this_method": false}, "notes_on_the_results": {"notes": ["By Löwdin's projections, N's p orbital along the axis of Vzz holds 1.40 electrons, and the two across it 1.42 each on average. These counts move charge from anions to cations, so they compare only between sites with like neighbours, and to about 0.03 electron. In our tests an imbalance of under 0.2 electron followed the gradient poorly.", "The remaining notes are on the crystal's structure and ground state.", "The magnetic order is undecided, since the lowest states are too close to rank with confidence."]}, "run_times": {"this_property": ["Our DFT code, r²SCAN+U+rVV10 single point with electric field gradients (78 atoms, 72 k-points, spin-polarised): 87 s on 16 vCPUs (AMD EPYC).", "Our DFT code, r²SCAN+U+rVV10 single point (78 atoms, 72 k-points, spin-polarised): 2.7 min on 16 vCPUs (AMD EPYC).", "Together these used 66 vCPU-minutes."]}}